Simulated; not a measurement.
{"formula": "CoNb3(PO4)6", "space_group": "P1", "property": "effective masses", "method": {"name": "r²SCAN+U without spin–orbit coupling or phonons, as the bare bands' conductivity masses, averaged over each edge's carriers at 300 K", "program": "The DFT code and BoltzTraP2 26.3.1"}, "notes": ["A carrier's mass is the harmonic mean over directions.", "The distance to the next band is the least at one k-point, among the states within 0.1 eV of the edge.", "A density-of-states mass is that of one band with both spins which would hold as many carriers.", "The moments are held in their order, which a real crystal may have lost at 300 K. Another order, even of nearly the same energy, can halve or double a heavy mass.", "Values are capped at 50 mₑ. A heavier mass is only rough, and the interpolation's noise can make it far too light.", "These masses can depend strongly on the U, and with the same U two codes differed by a quarter in one of our tests. Real carriers in such a crystal may hop as small polarons, which are left out.", "Coordinates of k are in the reciprocal axes of the conventional cell.", "The remaining notes are on the crystal's structure and ground state.", "In our tests on oxides, the gap in r²SCAN with a U missed measured ones by 0.5 eV on average, and was about as often too wide as too narrow.", "r²SCAN+U can choose the wrong magnetic order, or give one to a crystal that really has none.", "With a U, an order of the d orbitals can distort a crystal far more than it really does."], "caution": "Some of these results are doubtful; see the notes after them.", "structure": {"cell": {"a": 8.62, "b": 8.632, "c": 8.903, "alpha": 90.33, "beta": 118.66, "gamma": 119.93}, "sites": [["Co", "1a", 0, 0, 0], ["Nb", "1a", 0.4298, 0.7163, 0.1456], ["Nb", "1a", 0.4351, 0.2202, 0.6516], ["Nb", "1a", 0.997, 0.4997, 0.4963], ["P", "1a", 0.2044, 0.8268, 0.3141], ["P", "1a", 0.2121, 0.8936, 0.8268], ["P", "1a", 0.4897, 0.3826, 0.315], ["P", "1a", 0.5047, 0.6178, 0.8232], ["P", "1a", 0.9333, 0.3204, 0.8233], ["P", "1a", 0.9349, 0.1098, 0.3149], ["O", "1a", 0.0443, 0.8379, 0.1519], ["O", "1a", 0.056, 0.9021, 0.8519], ["O", "1a", 0.0824, 0.6455, 0.3529], ["O", "1a", 0.0871, 0.7288, 0.6565], ["O", "1a", 0.1221, 0.505, 0.9841], ["O", "1a", 0.1327, 0.145, 0.4898], ["O", "1a", 0.291, 0.5653, 0.6533], ["O", "1a", 0.3141, 0.2084, 0.1553], ["O", "1a", 0.3459, 0.994, 0.4876], ["O", "1a", 0.3525, 0.0752, 0.7979], ["O", "1a", 0.3621, 0.8114, 0.2877], ["O", "1a", 0.3684, 0.8689, 0.9885], ["O", "1a", 0.4772, 0.5546, 0.287], ["O", "1a", 0.4844, 0.6237, 0.9858], ["O", "1a", 0.4994, 0.3605, 0.4902], ["O", "1a", 0.5178, 0.4477, 0.7981], ["O", "1a", 0.6883, 0.7976, 0.8437], ["O", "1a", 0.7088, 0.4416, 0.3507], ["O", "1a", 0.7253, 0.2842, 0.798], ["O", "1a", 0.735, 0.9271, 0.2876], ["O", "1a", 0.9121, 0.2715, 0.3461], ["O", "1a", 0.9237, 0.3603, 0.6515], ["O", "1a", 0.9473, 0.1567, 0.8458], ["O", "1a", 0.9495, 0.1034, 0.154]], "relaxed_in": "r²SCAN+U (U = 2.3 eV on Co)", "starting_structure": "a calculated one from the Materials Project"}, "values": {"electron_mass_mₑ": "over 50", "electron_masses_by_direction_mₑ": {"at 6° from [011]": 48, "at 14° from [01−1]": "over 50", "at 13° from the normal to the bc plane": "over 50"}, "electron_density_of_states_mass_mₑ": 10, "effective_density_of_conduction_states_at_300_K_per_cm3": 8.2e+20, "conduction_bottom_at": "Γ", "distance_to_the_next_conduction_band_of_its_spin_eV": 0.1, "distance_to_the_conduction_bottom_of_the_other_spin_eV": 1.49, "hole_mass_mₑ": 15, "hole_masses_by_direction_mₑ": {"at 11° from the normal to the ab plane": 11, "at 25° from [10−1]": 15, "at 10° from b": 21}, "hole_density_of_states_mass_mₑ": 13, "effective_density_of_valence_states_at_300_K_per_cm3": 1.2e+21, "valence_top_at": "near k = (0.01, −0.34, 0.31)", "distance_to_the_next_valence_band_of_its_spin_eV": 0.0, "distance_to_the_valence_top_of_the_other_spin_eV": 0.02}, "ground_state": {"method": "r²SCAN+U", "program": "dft", "energy_above_hull_meV_per_atom": 0, "magnetic_order": "ferromagnetic", "kind_of_order_is_decided_in_this_method": false}, "notes_on_the_results": {"notes": ["Electrons, whose edge lies at Γ: 48.5 mₑ at 6° from [011], 93 at 14° from [01−1] and 230 at 13° from the normal to the bc plane, with a harmonic mean of 84. Their density-of-states mass, that of one band with both spins which would hold as many carriers as all their valleys do, is 10.2 mₑ. At the edge's own wavevector, the next band of its spin lies 0.14 eV higher. Among the states within 0.1 eV of the edge, that vertical distance falls to about 0.10 eV. The other spin's edge lies about 1.49 eV higher.", "The valence band comes within 0.02 eV of its top at Γ too.", "The gap of these bands, 1.93 eV, is well under HSE06's, 3.31, but HSE06 can overstate the gaps of such compounds, so either may be the nearer.", "The remaining notes are on the crystal's structure and ground state.", "The crystal's structure is within 0.1 Å of space group R3.", "The crystal's relaxation began in space group R3 with 34 atoms in the primitive cell, and didn't keep that symmetry.", "The magnetic order is undecided, since the lowest states are too close to rank with confidence. The spins lie 8.6 Å or more apart and hardly couple, so they would be paramagnetic at all but the lowest temperatures."], "on_the_method": {"known_error": "We have no test on magnets or on bands as narrow as its electrons' and holes', whose masses depend strongly on the functional and the U, and whose real carriers often hop as small polarons."}}, "run_times": {"this_property": ["r²SCAN+U single point with band energies, 6 runs (34 atoms, 108 k-points, spin-polarised): from 2.6 min (bands at 1 k-point) to 10 min (bands at 320 k-points) on 16 vCPUs (Intel Xeon), summing to 31 min.", "BoltzTraP2, band interpolation and Boltzmann transport (34 atoms, 17 bands, 403 irreducible k-points): 10 s on 4 vCPUs (AMD EPYC).", "Together these used 8.4 vCPU-hours."]}}